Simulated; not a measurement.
{"series": "Core levels of the products of the adsorption of HBr on bixbyite In₂O₃(111)", "what_changes": "how the surface is ended", "about": "These values are gathered from the members' own records, and the series may have further members that aren't given here. A pair of members is compared in the methods that have both. The methods disagree on it if two put it in opposite orders, each by more than any stated margin, and it's otherwise too close to tell if one is within that margin. Signs are counted likewise. A percentage is null where the mean size is within the margin. Agreement between methods doesn't show that they're right.", "quantities": [{"quantity": "Br 3d5/2 binding energy from the clean face's vacuum level, in eV", "methods_and_checks": ["Plane-wave PAW DFT in VASP 6.6.1, as the difference of total energies with and without a core hole, corrected on a surface for the hole's periodic images. Each functional takes the same structure, which r²SCAN+rVV10 in our DFT code relaxed, mostly from a learned potential's proposal. Each element's binding energies are tied to one measured line, so the functionals' agreement on their size shows little, and it's their changes between members that test them. The runs have a frozen core, and on our test molecules r²SCAN's 2p shifts of Al, Si, P and S were on average 6 to 7% larger than all-electron PySCF's, by up to 0.6 eV, and some metals' were off by as large a share or more. A small shift whose initial- and final-state parts nearly cancel can be off by a larger one. A member with unlike atoms of an element gives the sort that its note names. Unless the quantity names an element, that atom can be of another element from one member to the next, as the one that binds comes first. Outside metals each face has its own zero, its vacuum level, so a change of binding energy between faces includes that of their potentials, and spectra wouldn't show it as it stands. Members can differ in their site and coverage, and their own records have the known errors."], "members": [{"member": "bare bixbyite In₂O₃(111)", "note": "3d5/2 of Br, bonded to 2 In of the surface; its sort is unchecked against measurements", "r²SCAN": 74.03, "HSE06": 74.02, "PBEsol": 74.06}, {"member": "hydroxylated bixbyite In₂O₃(111), with 3.4 bridging OH per nm²", "note": "3d5/2 of Br, bonded to In of the surface; its sort is unchecked against measurements", "r²SCAN": 73.01, "HSE06": 73.0, "PBEsol": 73.05}], "agreement": {"margin": 0.1, "all methods": {"on_each_member's_sign": {"agree": 2, "disagree": 0}, "on_each_pair's_order": {"agree": 1, "disagree": 0}}, "HSE06 against r²SCAN": {"on_each_member's_sign": {"agree": 2, "disagree": 0}, "on_each_pair's_order": {"agree": 1, "disagree": 0}, "mean_difference": -0.01, "mean_absolute_difference_as_percent_of_the_mean_size": 0.0, "mean_absolute_difference_in_changes_between_members_as_percent_of_their_mean_size": 0.0}, "PBEsol against r²SCAN": {"on_each_member's_sign": {"agree": 2, "disagree": 0}, "on_each_pair's_order": {"agree": 1, "disagree": 0}, "mean_difference": 0.035, "mean_absolute_difference_as_percent_of_the_mean_size": 0.0, "mean_absolute_difference_in_changes_between_members_as_percent_of_their_mean_size": 1.0}}}, {"quantity": "shift from free HBr's Br bonded to H, in eV", "methods_and_checks": ["Plane-wave PAW DFT in VASP 6.6.1, as the difference of total energies with and without a core hole, corrected on a surface for the hole's periodic images. Each functional takes the same structure, which r²SCAN+rVV10 in our DFT code relaxed, mostly from a learned potential's proposal. Each element's binding energies are tied to one measured line, so the functionals' agreement on their size shows little, and it's their changes between members that test them. The runs have a frozen core, and on our test molecules r²SCAN's 2p shifts of Al, Si, P and S were on average 6 to 7% larger than all-electron PySCF's, by up to 0.6 eV, and some metals' were off by as large a share or more. A small shift whose initial- and final-state parts nearly cancel can be off by a larger one. A member with unlike atoms of an element gives the sort that its note names. Unless the quantity names an element, that atom can be of another element from one member to the next, as the one that binds comes first. Outside metals each face has its own zero, its vacuum level, so a change of binding energy between faces includes that of their potentials, and spectra wouldn't show it as it stands. Members can differ in their site and coverage, and their own records have the known errors."], "members": [{"member": "bare bixbyite In₂O₃(111)", "note": "3d5/2 of Br, bonded to 2 In of the surface; counted from free HBr's Br bonded to H; its sort is unchecked against measurements", "r²SCAN": -3.33, "HSE06": -3.34, "PBEsol": -3.3}, {"member": "hydroxylated bixbyite In₂O₃(111), with 3.4 bridging OH per nm²", "note": "3d5/2 of Br, bonded to In of the surface; counted from free HBr's Br bonded to H; its sort is unchecked against measurements", "r²SCAN": -4.36, "HSE06": -4.36, "PBEsol": -4.31}], "agreement": {"margin": 0.1, "all methods": {"on_each_member's_sign": {"agree": 2, "disagree": 0}, "on_each_pair's_order": {"agree": 1, "disagree": 0}}, "HSE06 against r²SCAN": {"on_each_member's_sign": {"agree": 2, "disagree": 0}, "on_each_pair's_order": {"agree": 1, "disagree": 0}, "mean_difference": -0.005, "mean_absolute_difference_as_percent_of_the_mean_size": 0.1, "mean_absolute_difference_in_changes_between_members_as_percent_of_their_mean_size": 1.0}, "PBEsol against r²SCAN": {"on_each_member's_sign": {"agree": 2, "disagree": 0}, "on_each_pair's_order": {"agree": 1, "disagree": 0}, "mean_difference": 0.04, "mean_absolute_difference_as_percent_of_the_mean_size": 1.0, "mean_absolute_difference_in_changes_between_members_as_percent_of_their_mean_size": 1.9}}}, {"quantity": "shift from the substrate's own line, of a surface atom that the species has changed, in eV", "methods_and_checks": ["Plane-wave PAW DFT in VASP 6.6.1, as the difference of total energies with and without a core hole, corrected on a surface for the hole's periodic images. Each functional takes the same structure, which r²SCAN+rVV10 in our DFT code relaxed, mostly from a learned potential's proposal. Each element's binding energies are tied to one measured line, so the functionals' agreement on their size shows little, and it's their changes between members that test them. The runs have a frozen core, and on our test molecules r²SCAN's 2p shifts of Al, Si, P and S were on average 6 to 7% larger than all-electron PySCF's, by up to 0.6 eV, and some metals' were off by as large a share or more. A small shift whose initial- and final-state parts nearly cancel can be off by a larger one. A member with unlike atoms of an element gives the sort that its note names. Unless the quantity names an element, that atom can be of another element from one member to the next, as the one that binds comes first. Outside metals each face has its own zero, its vacuum level, so a change of binding energy between faces includes that of their potentials, and spectra wouldn't show it as it stands. Members can differ in their site and coverage, and their own records have the known errors."], "members": [{"member": "bare bixbyite In₂O₃(111)", "note": "3d5/2 of surface In bonded to 5 O, and to Br of the species; its sort is unchecked against measurements", "r²SCAN": 0.24, "HSE06": 0.23, "PBEsol": 0.24}, {"member": "hydroxylated bixbyite In₂O₃(111), with 3.4 bridging OH per nm²", "note": "3d5/2 of surface In bonded to 5 O, and to Br of the species; its sort is unchecked against measurements", "r²SCAN": 0.63, "HSE06": 0.64, "PBEsol": 0.58}], "agreement": {"margin": 0.1, "all methods": {"on_each_member's_sign": {"agree": 2, "disagree": 0}, "on_each_pair's_order": {"agree": 1, "disagree": 0}}, "HSE06 against r²SCAN": {"on_each_member's_sign": {"agree": 2, "disagree": 0}, "on_each_pair's_order": {"agree": 1, "disagree": 0}, "mean_difference": 0.0, "mean_absolute_difference_as_percent_of_the_mean_size": 2.3, "mean_absolute_difference_in_changes_between_members_as_percent_of_their_mean_size": 5.1}, "PBEsol against r²SCAN": {"on_each_member's_sign": {"agree": 2, "disagree": 0}, "on_each_pair's_order": {"agree": 1, "disagree": 0}, "mean_difference": -0.025, "mean_absolute_difference_as_percent_of_the_mean_size": 5.7, "mean_absolute_difference_in_changes_between_members_as_percent_of_their_mean_size": 12.8}}}]}